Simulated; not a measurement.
{"formula": "TbAl2Si2", "space_group": "P-3m1", "property": "phonon-limited electrical resistivity", "method": {"name": "Harmonic phonons and their coupling to the electrons by linear response in r²SCAN, without spin–orbit coupling, and then the Boltzmann equation, whose result our own script scales to the converged plasma energy", "program": "our DFT code", "known_error": "In our tests it gave 0.35 to 1.6 times the measured resistivities of 37 compounds, and typically 0.85 times, but no crystal in those tests has 4f moments."}, "notes": ["The mesh of phonons stands for a supercell 13 Å wide. The electrons' smearing of 0.4 eV, with which the phonons were calculated, can hide a weak charge-density wave. For the sums over the Fermi surface, the phonons and their coupling were interpolated onto a much denser mesh.", "The resistivity that is given without an axis is the inverse of the conductivity's mean over directions, the mean free path is a mean too, and the plasma energy a root mean square.", "The 4f moments of Tb, which would scatter the carriers too, are left out.", "In our tests on 20 superconductors, λ in r²SCAN was typically 1.5 times the value inferred from experiment.", "The remaining notes are on the crystal's structure and ground state.", "Tb is calculated as trivalent, with its 4f electrons held in the core, so their moment and levels are left out. Its PAW file is pslibrary's, regenerated with an added f projector that was set by agreement with VASP."], "caution": "Some of these results are doubtful; see the notes after them.", "values": {"resistivity_300K_microohm_cm": 15, "resistivity_by_axis_300K_microohm_cm": {"a": 11, "c": 110}, "resistivity_rise_300K_percent_per_K": 0.39, "resistivity_77K_microohm_cm": 2.1, "resistivity_of_8nm_wire_along_best_of_three_axes_300K_microohm_cm": 21, "current_weighted_mean_free_path_300K_nm": 12, "drude_lifetime_300K_fs": 14, "electronic_thermal_conductivity_by_wiedemann_franz_300K_W_per_m_K": 48, "plasma_energy_eV": 4.7, "plasma_energy_by_axis_eV": {"a": 5.7, "c": 1.7}, "root_mean_square_fermi_speed_1e6_m_per_s": 0.75, "states_of_both_spins_at_fermi_level_per_eV_per_atom": 0.31, "electron_phonon_coupling_lambda": 0.29, "transport_electron_phonon_coupling": 0.32, "phonon_energy_below_which_half_of_the_transport_coupling_lies_meV": 19, "phonon_energy_below_which_half_of_the_resistivity_at_77K_lies_meV": 11}, "structure": {"cell": {"a": 4.178, "c": 6.629}, "sites": [["Tb", "1a", 0, 0, 0], ["Al", "2d", "1/3", "2/3", 0.3578], ["Si", "2d", "1/3", "2/3", 0.7382]], "relaxed_in": "r²SCAN", "starting_structure": "a measured one from the Crystallography Open Database"}, "ground_state": {"method": "r²SCAN", "program": "our DFT code", "energy_above_hull_meV_per_atom": 0, "magnetic_order_without_4f_moments": "none"}, "notes_on_the_results": {"notes": ["In μΩ cm, the resistivity is 1207 times the transport coupling, λ_tr, over the square of the plasma energy in eV, times 0.92 for how fully 300 K excites the phonons, and times 0.99 for the rest: the current favours the states that scatter least, and the bands change within kT of the Fermi level. The rise with temperature and the value at 77 K are by Ziman's formula, which at 77 K lay 10 to 80% above the full Boltzmann equation in our tests.", "The wire is a square one along a, the best of three directions at right angles, whose walls scatter every electron diffusely. Wires in other directions may differ: in our two tests on cubic metals, they gave up to 7% more in NiAl, and about twice as much in ReO₃.", "The mean free path isn't scaled to the converged plasma energy, and its convergence with the mesh for the Fermi surface wasn't checked. With an eighth of the points on the mesh for the Fermi surface, the resistivity comes out 2% lower, and changes by up to 2% along single directions, and the wire's differs by 1%. The full mesh's density of states is within 3% of the converged one. The phonons' own mesh wasn't refined. At q = (0.5, 0, 0) and q = (0.5, 0, 0.5) in the reciprocal axes of the cell that is given, where a distortion would double the primitive cell, the phonons are merely interpolated, so an instability there could be missed."]}, "run_times": {"this_property": ["Our DFT code, r²SCAN single point, 2 runs (5 atoms): 4 s (144 k-points) and 9 s (1,125 k-points) on 4 vCPUs (Intel Xeon).", "Our DFT code, r²SCAN relaxation (5 atoms, 450 k-points, 2 steps): 6 s on 4 vCPUs (Intel Xeon).", "Our DFT code, r²SCAN DFPT electron–phonon coupling with its ground state, Boltzmann resistivity and Eliashberg equations (5 atoms, 486 k-points, 18-point q-mesh, 9,216-point fine k- and q-mesh): 11 min on 16 vCPUs (Intel Xeon).", "Together these used 3.1 vCPU-hours."]}}